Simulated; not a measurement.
{"material": "amorphous SiO₂/largely crystalline HfO₂ with an oxide layer of 75% Mg and 25% V", "family": "dipole layers between amorphous silica and largely crystalline hafnia", "design": {"dopant": "V", "codopant": "Mg", "share": 75}, "added_cations_1e14_per_cm2": {"Mg": 5.44, "V": 1.81}, "method": "Learned potentials made this structure. NEP89 quenched the two films, and PET-MAD relaxed them, and then, with every mass set to 25 u, melted the middle of the stack at 5000 K, held it at 3200 K for 4.5 ps, cooled it to 1400 K in 9 ps and then to 100 K, and relaxed it. r²SCAN at 500 eV (PAW, Γ point, dipole correction) then relaxed it for up to 12 steps, towards 0.12 eV/Å. Atoms tagged 0 stayed where the potentials put them, and those tagged 2 moved as one body. The undoped stacks' and crystalline oxides' values were calculated beforehand in the DFT code, with the same PAW files. A threshold shift is the vacuum step of a blank, which is the same stack with a layer of HfO₂, less this stack's.", "check_against_measurements": "This method missed its check: for six elements, differences between mean shifts were 0.32 V off, where 0.25 was allowed and predicting no change gives 0.44. That supports a large change's direction, and not its size. The other quantities are unchecked. No measured shift was compared for V.", "limits": "There is no silicon channel, gate metal or fixed charge, and the layer was put at the interface by hand. The potentials have no explicit long-range electrostatics. PET-MAD's energies favour large dipoles more than r²SCAN's do, so it probably exaggerates differences between layers. The slab's free faces can set its gap. The melt's height is fixed by an assumed volume for each oxide, which the added thickness mostly repeats.", "note": "This is one small glass. Its step scatters from glass to glass by 0.6 to 1.2 V, depending on the layer, so only the mean of many is a prediction. A state's shares are as the DFT code divides it among the atoms, and another division would give other shares.", "zero_of_the_shifts": "The blank only adds HfO₂ to HfO₂, which should shift nothing, yet its vacuum step lies 0.26 ± 0.05 V from that of the stack with no layer, for an unknown cause. So the zero of these shifts is unsure by about that much, and those from the blank were mostly more negative than the measured ones.", "threshold_shift_of_all_cells_V": {"mean": -0.298, "standard_error": 0.081, "cells": 127, "mean_from_the_stack_with_no_layer": -0.029}, "r2SCAN": {"vacuum_step_hafnia_less_silica_eV": -1.286, "slab_gap_eV": 2.859, "highest_filled_state_shares": {"Si": 0.01, "O": 0.93, "Hf": 0.03, "Mg": 0.03, "V": 0.0}, "lowest_empty_state_shares": {"Si": 0.01, "O": 0.29, "Hf": 0.02, "Mg": 0.01, "V": 0.67}, "threshold_shift_V": -0.319, "largest_force_left_eV_per_angstrom": 0.046, "dopants": {"Mg": {"effective_coordination_number": 4.23, "oxygen_bond_angstrom": 2.019, "share_of_its_oxygens_on_Si": 0.62, "share_of_its_oxygens_on_Hf": 0.38}, "V": {"effective_coordination_number": 3.73, "oxygen_bond_angstrom": 1.694, "share_of_its_oxygens_on_Si": 0.5, "share_of_its_oxygens_on_Hf": 0.12}}, "Si_O_Si_bridges": 39, "oxygens_on_one_Si": 19, "O_O_bonds": 0}, "structure_from_the_learned_potentials": {"cell_angstrom": [10.5, 10.5, 29.0], "elements": "Si Si O O Si O O Si O Si Si Si O O O O Si Si O O O O Si O O O O O Si O Si O O O O O Si O Si O Si O O O O O O O O O Si O Si Si Si Si O Si O O O O O Si Si O O O O O O Si O Hf O Hf O O O O O O O O O Hf O Hf Hf O O O O O O Hf Hf O Hf Hf O O O O O O Hf Hf O Hf Hf Hf O O Hf O Hf O O Hf O Hf O O Hf Hf O Hf O O O O O O Hf O O O O Hf O Hf O O O Mg Mg O Mg O V O V Mg O O O O O O Mg O Mg", "tags": "0110000100011010001011010101101001010110101110000001011100011110110101012221211111212112122112121111211222211121222122222222121122211122112211111111111111111111111", "positions_angstrom": [[4.136, 7.156, 6.605], [6.728, 1.934, 15.553], [8.031, 3.034, 11.81], [8.192, 3.64, 8.923], [0.783, 10.255, 6.257], [3.46, 0.611, 9.289], [5.888, 6.121, 8.823], [3.089, 4.78, 13.001], [10.328, 5.417, 8.202], [1.398, 2.364, 6.75], [1.23, 7.497, 6.176], [9.223, 0.329, 14.939], [6.594, 3.499, 16.077], [1.045, 3.868, 6.326], [2.545, 2.898, 10.248], [9.166, 0.664, 9.122], [3.33, 0.616, 7.681], [4.938, 7.411, 9.22], [7.21, 9.147, 17.906], [4.761, 0.127, 7.142], [3.566, 5.796, 14.218], [0.009, 0.033, 15.846], [5.347, 4.935, 7.801], [3.146, 1.013, 12.017], [4.253, 4.158, 8.711], [8.144, 1.182, 15.82], [7.31, 9.97, 7.358], [1.144, 6.313, 10.185], [8.707, 6.878, 10.938], [4.71, 5.647, 6.486], [8.72, 3.733, 10.454], [0.608, 2.029, 8.131], [0.932, 1.259, 5.621], [1.057, 0.748, 10.385], [3.703, 7.352, 8.164], [3.43, 4.898, 11.359], [5.804, 9.42, 7.426], [5.201, 2.904, 10.826], [0.759, 7.369, 18.473], [8.168, 1.87, 6.976], [10.467, 1.555, 9.523], [9.794, 10.191, 6.853], [9.244, 1.245, 13.549], [3.303, 1.029, 14.7], [5.893, 5.342, 12.471], [0.265, 6.257, 5.733], [1.03, 7.616, 7.805], [5.348, 8.243, 6.358], [2.071, 10.156, 7.275], [5.714, 8.797, 8.93], [7.937, 3.423, 7.35], [10.174, 2.955, 10.393], [8.584, 0.428, 7.6], [2.606, 1.253, 10.517], [4.007, 3.738, 10.262], [5.794, 6.831, 11.926], [6.418, 3.913, 7.173], [10.377, 4.962, 6.639], [2.784, 7.264, 5.748], [4.658, 7.26, 10.803], [9.379, 7.484, 9.591], [8.933, 5.252, 10.91], [8.989, 3.769, 14.354], [0.256, 6.779, 8.97], [2.781, 1.834, 13.41], [7.172, 7.283, 11.154], [2.973, 2.084, 7.052], [8.614, 9.39, 14.383], [0.846, 8.879, 5.406], [9.4, 7.4, 12.321], [8.918, 4.305, 6.395], [8.383, 2.596, 13.369], [3.615, 0.336, 23.53], [10.235, 7.334, 22.067], [6.101, 2.085, 21.767], [8.512, 5.526, 19.426], [6.099, 5.584, 21.774], [4.61, 7.362, 19.72], [7.304, 3.944, 19.697], [7.521, 7.264, 19.592], [2.12, 3.713, 19.585], [9.997, 0.395, 19.891], [0.85, 9.083, 21.774], [9.364, 4.892, 17.541], [0.847, 5.585, 21.78], [0.685, 3.727, 18.033], [1.288, 5.679, 18.547], [2.322, 2.085, 23.159], [6.152, 0.316, 18.317], [8.864, 3.833, 23.535], [8.824, 2.09, 21.571], [8.407, 6.587, 14.975], [2.172, 0.304, 19.612], [3.577, 2.092, 21.575], [7.043, 2.135, 18.133], [10.235, 3.834, 22.064], [3.219, 2.083, 19.531], [6.9, 5.562, 17.631], [8.095, 4.963, 16.054], [8.582, 2.116, 19.504], [6.1, 9.084, 21.771], [7.542, 0.289, 19.8], [9.902, 3.845, 19.903], [3.576, 9.082, 21.578], [3.613, 3.834, 23.533], [8.822, 5.583, 21.578], [2.321, 5.583, 23.163], [3.47, 9.194, 19.417], [4.798, 0.347, 19.964], [8.593, 8.997, 19.425], [2.321, 9.083, 23.162], [0.613, 0.366, 18.101], [8.864, 0.337, 23.525], [8.862, 7.334, 23.537], [7.57, 9.083, 23.159], [10.332, 8.898, 18.239], [10.238, 0.335, 22.058], [6.422, 3.833, 23.584], [3.572, 5.583, 21.577], [7.572, 2.085, 23.155], [3.612, 7.333, 23.532], [4.988, 0.335, 22.06], [6.425, 0.336, 23.585], [1.172, 3.833, 23.591], [3.146, 5.628, 19.481], [7.57, 5.583, 23.162], [2.091, 7.726, 19.411], [5.807, 3.844, 18.254], [1.175, 0.335, 23.585], [1.172, 7.336, 23.594], [6.422, 7.335, 23.587], [4.003, 5.201, 17.748], [1.2, 4.243, 16.156], [4.529, 9.679, 17.74], [4.984, 3.834, 22.059], [8.824, 9.08, 21.576], [4.644, 3.879, 19.932], [3.18, 8.475, 14.834], [0.85, 2.086, 21.771], [4.985, 7.332, 22.061], [3.738, 3.279, 13.371], [3.538, 0.774, 16.608], [10.058, 7.08, 19.726], [2.006, 1.956, 17.646], [5.641, 0.898, 16.09], [1.36, 8.892, 15.732], [6.044, 7.434, 18.072], [5.215, 7.267, 16.049], [5.745, 3.438, 12.545], [1.25, 7.332, 16.884], [9.246, 7.796, 14.014], [1.269, 2.211, 13.524], [4.412, 7.403, 14.61], [0.581, 3.756, 14.382], [9.918, 2.071, 17.945], [4.511, 2.095, 17.966], [1.48, 4.816, 12.961], [0.29, 7.852, 14.438], [2.176, 9.923, 17.158], [6.81, 2.288, 13.888], [2.389, 5.754, 16.466], [5.464, 7.796, 13.234], [1.278, 4.616, 10.972]]}, "structure_after_r2SCAN": {"cell_angstrom": [10.5, 10.5, 29.0], "elements": "Si Si O O Si O O Si O Si Si Si O O O O Si Si O O O O Si O O O O O Si O Si O O O O O Si O Si O Si O O O O O O O O O Si O Si Si Si Si O Si O O O O O Si Si O O O O O O Si O Hf O Hf O O O O O O O O O Hf O Hf Hf O O O O O O Hf Hf O Hf Hf O O O O O O Hf Hf O Hf Hf Hf O O Hf O Hf O O Hf O Hf O O Hf Hf O Hf O O O O O O Hf O O O O Hf O Hf O O O Mg Mg O Mg O V O V Mg O O O O O O Mg O Mg", "tags": "0110000100011010001011010101101001010110101110000001011100011110110101012221211111212112122112121111211222211121222122222222121122211122112211111111111111111111111", "positions_angstrom": [[4.136, 7.156, 6.605], [6.932, 1.764, 15.362], [8.058, 2.971, 11.683], [8.192, 3.64, 8.923], [0.783, 10.255, 6.257], [3.46, 0.611, 9.289], [5.888, 6.121, 8.823], [3.138, 4.75, 12.911], [10.328, 5.417, 8.202], [1.398, 2.364, 6.75], [1.23, 7.497, 6.176], [9.454, 0.236, 14.697], [6.745, 3.341, 15.828], [1.045, 3.868, 6.326], [2.555, 2.882, 10.239], [9.166, 0.664, 9.122], [3.33, 0.616, 7.681], [4.938, 7.411, 9.22], [7.484, 8.947, 17.59], [4.761, 0.127, 7.142], [3.612, 5.79, 14.111], [0.274, -0.065, 15.553], [5.347, 4.935, 7.801], [3.25, 0.956, 11.931], [4.253, 4.158, 8.711], [8.401, 1.108, 15.584], [7.31, 9.97, 7.358], [1.133, 6.325, 10.192], [8.725, 6.87, 10.838], [4.71, 5.647, 6.486], [8.77, 3.74, 10.409], [0.608, 2.029, 8.131], [0.932, 1.259, 5.621], [1.056, 0.731, 10.384], [3.703, 7.352, 8.164], [3.488, 4.886, 11.288], [5.804, 9.42, 7.426], [5.226, 2.837, 10.761], [1.004, 7.163, 18.14], [8.168, 1.87, 6.976], [10.476, 1.542, 9.518], [9.794, 10.191, 6.853], [9.394, 1.106, 13.272], [3.468, 0.976, 14.528], [5.959, 5.27, 12.362], [0.265, 6.257, 5.733], [1.03, 7.616, 7.805], [5.348, 8.243, 6.358], [2.071, 10.156, 7.275], [5.714, 8.797, 8.93], [7.937, 3.423, 7.35], [10.224, 2.97, 10.359], [8.584, 0.428, 7.6], [2.603, 1.236, 10.497], [4.035, 3.695, 10.238], [5.864, 6.767, 11.836], [6.418, 3.913, 7.173], [10.377, 4.962, 6.639], [2.784, 7.264, 5.748], [4.666, 7.24, 10.802], [9.362, 7.488, 9.49], [8.978, 5.248, 10.886], [9.097, 3.618, 14.15], [0.256, 6.779, 8.97], [2.885, 1.797, 13.295], [7.188, 7.236, 11.018], [2.973, 2.084, 7.052], [8.768, 9.3, 14.256], [0.846, 8.879, 5.406], [9.443, 7.46, 12.162], [8.918, 4.305, 6.395], [8.488, 2.437, 13.181], [3.874, 0.136, 23.203], [10.494, 7.134, 21.74], [6.36, 1.885, 21.44], [8.738, 5.339, 19.128], [6.358, 5.384, 21.447], [4.849, 7.162, 19.41], [7.542, 3.744, 19.376], [7.76, 7.081, 19.319], [2.354, 3.523, 19.304], [10.243, 0.176, 19.577], [1.109, 8.882, 21.447], [9.577, 4.704, 17.226], [1.106, 5.385, 21.453], [0.927, 3.526, 17.759], [1.511, 5.479, 18.253], [2.581, 1.885, 22.832], [6.408, 0.101, 18.021], [9.123, 3.633, 23.208], [9.083, 1.89, 21.244], [8.581, 6.476, 14.778], [2.419, 0.121, 19.351], [3.836, 1.892, 21.248], [7.27, 1.936, 17.809], [10.494, 3.634, 21.737], [3.46, 1.899, 19.232], [7.094, 5.407, 17.369], [8.259, 4.824, 15.808], [8.804, 1.933, 19.187], [6.359, 8.883, 21.444], [7.801, 0.091, 19.484], [10.134, 3.657, 19.584], [3.835, 8.882, 21.251], [3.872, 3.634, 23.206], [9.081, 5.383, 21.251], [2.58, 5.383, 22.836], [3.686, 9.003, 19.101], [5.049, 0.151, 19.644], [8.855, 8.794, 19.104], [2.58, 8.883, 22.835], [0.854, 0.185, 17.834], [9.123, 0.137, 23.198], [9.121, 7.134, 23.21], [7.829, 8.883, 22.832], [10.581, 8.696, 17.887], [10.497, 0.135, 21.731], [6.681, 3.633, 23.258], [3.831, 5.383, 21.25], [7.831, 1.885, 22.828], [3.871, 7.133, 23.205], [5.247, 0.135, 21.733], [6.684, 0.136, 23.258], [1.431, 3.633, 23.264], [3.373, 5.445, 19.175], [7.829, 5.383, 22.835], [2.329, 7.52, 19.089], [6.017, 3.658, 17.954], [1.434, 0.135, 23.258], [1.431, 7.136, 23.267], [6.681, 7.135, 23.26], [4.223, 4.973, 17.452], [1.446, 4.035, 15.904], [4.799, 9.442, 17.459], [5.243, 3.634, 21.732], [9.083, 8.88, 21.25], [4.876, 3.673, 19.625], [3.438, 8.552, 14.656], [1.109, 1.886, 21.444], [5.244, 7.132, 21.734], [3.801, 3.26, 13.282], [3.787, 0.541, 16.365], [10.294, 6.898, 19.386], [2.239, 1.746, 17.378], [5.886, 0.655, 15.823], [1.571, 8.74, 15.497], [6.275, 7.271, 17.83], [5.349, 7.131, 15.891], [5.85, 3.352, 12.454], [1.515, 7.115, 16.561], [9.396, 7.725, 13.866], [1.36, 2.118, 13.36], [4.561, 7.362, 14.468], [0.658, 3.642, 14.21], [10.148, 1.881, 17.653], [4.744, 1.902, 17.655], [1.533, 4.768, 12.864], [0.464, 7.76, 14.207], [2.424, 9.69, 16.963], [6.938, 2.095, 13.696], [2.651, 5.531, 16.148], [5.662, 7.736, 13.157], [1.318, 4.592, 10.89]]}, "run_times": ["melt and quench of 2 cells with the learned potential PET-MAD, 64 runs (163 atoms): 3,228 to 6,364 s each on 4 vCPUs (AMD EPYC, Intel Xeon).", "r²SCAN relaxation, 128 runs (163 atoms): 107 to 753 s each on 16 vCPUs (AMD EPYC, Intel Xeon).", "HSE06 single point, 4 runs (163 atoms): 547 to 902 s each on 16 vCPUs (AMD EPYC, Intel Xeon)."]}